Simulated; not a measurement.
{"formula": "Y10Bi3Sb3", "space_group": "P-62m", "property": "a calculation that gave no result", "of": {"calculation": "magnetocrystalline anisotropy", "settings": {"functional": "r2SCAN", "self-consistent": false}}, "method": {"name": "magnetocrystalline anisotropy, for the crystal as relaxed in r²SCAN+rVV10", "program": "dft"}, "caution": "The crystal's structure or ground state is in some doubt; see the notes after the results.", "structure": {"cell": {"a": 9.037, "c": 6.338}, "sites": [["Y", "3f", 0.2468, 0, 0], ["Y", "3g", 0.7521, 0, 0.5], ["Y", "4h", "1/3", "2/3", 0.2539], ["Bi", "3f", 0.6112, 0, 0], ["Sb", "3g", 0.3863, 0, 0.5]], "relaxed_in": "r²SCAN+rVV10", "starting_structure": "a calculated one from the Alexandria database"}, "ground_state": {"method": "r²SCAN+rVV10", "program": "dft", "energy_above_hull_meV_per_atom": 3, "magnetic_order": "ferromagnetic", "kind_of_order_is_decided_in_this_method": false}, "notes_on_the_results": {"notes": ["The anisotropy is not settled, since the spins' response to spin–orbit coupling could not be solved.", "The remaining notes are on the crystal's structure and ground state.", "The magnetic order is undecided, since the lowest states are too close to rank with confidence. DFT often gives a metal weak moments that the real one lacks, so this one's may not be real."]}, "run_times": {"this_calculation": ["r²SCAN single point with force-theorem magnetic anisotropy, stopped by an error (16 atoms, 96 k-points, spin-polarised): 2.5 min on 16 vCPUs (AMD EPYC)."]}}